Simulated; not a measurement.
{"formula": "HfIrCuSn", "space_group": "F-43m", "property": "relaxed structure and formation energy", "method": {"name": "r²SCAN", "program": "dft", "known_error": "On alloys and other crystals with few anions or none in our tests, it missed measured formation enthalpies by 0.05 eV per atom and volumes by 1.5% on average. Its competing phases and elements may have used any of our builds. Put on one zero, their energies agreed within 0.13 meV per atom in nine of ten, but about one magnetic run in fifty ended in another state."}, "notes": ["A learned potential took the relaxation's first steps, and DFT finished it. No distortion of lower symmetry was looked for, except any that an order of spins or orbitals brings, so the crystal may be unstable against one.", "The values with spin–orbit coupling rest on a further run, with no atom moved. All the others leave it out.", "The hull is built from a list of measured and predicted phases of these elements, in the same method. Most of those were relaxed by a learned potential and then loosely by DFT, which in a few left the potential's cell as it was.", "In our tests the cohesive energies of 22 transition metals missed by 0.4 eV per atom on average, and a compound carries its elements' errors in proportion.", "The formation energy is relative to hcp Hf, fcc Ir, fcc Cu and grey Sn.", "Our list of phases has no other structure of this formula, so none was compared.", "In an intermetallic compound, boride, carbide or silicide of a transition metal, the gap in r²SCAN can be too wide as well as too narrow."], "caution": "Some of these results are doubtful; see the notes after them.", "structure": {"cell": {"a": 6.436}, "sites": [["Hf", "4a", 0, 0, 0], ["Ir", "4c", 0.25, 0.25, 0.25], ["Cu", "4d", 0.75, 0.75, 0.75], ["Sn", "4b", 0.5, 0.5, 0.5]], "relaxed_in": "r²SCAN", "before_relaxation": {"source": "a calculated one from the Open Quantum Materials Database", "space_group": "F-43m", "cell": {"a": 6.484}, "sites": [["Hf", "4a", 0, 0, 0], ["Ir", "4c", 0.25, 0.25, 0.25], ["Cu", "4d", 0.75, 0.75, 0.75], ["Sn", "4b", 0.5, 0.5, 0.5]]}}, "values": {"formation_energy_eV_per_atom": -0.493, "energy_above_hull_meV_per_atom": 103, "cohesive_energy_eV_per_atom": 5.65, "band_gap_eV": 0.23, "gap_is_direct": false, "least_direct_gap_eV": 0.93, "density_g_per_cm3": 13.78, "volume_Å3_per_atom": 16.66, "magnetic_order": "none", "formation_energy_with_spin_orbit_eV_per_atom": -0.489, "band_gap_with_spin_orbit_eV": 0.28, "least_direct_gap_with_spin_orbit_eV": 0.93, "dimensions_of_bonding": 3, "is_polar": false, "nearest_neighbours_Å": {"Hf–Cu": 2.79, "Ir–Sn": 2.79}, "neighbours": {"Hf": "4 Cu at 2.79 Å, 4 Ir at 2.79 Å and 6 Sn at 3.22 Å", "Ir": "4 Sn at 2.79 Å, 4 Hf at 2.79 Å and 6 Cu at 3.22 Å", "Cu": "4 Hf at 2.79 Å, 4 Sn at 2.79 Å and 6 Ir at 3.22 Å", "Sn": "4 Ir at 2.79 Å, 4 Cu at 2.79 Å and 6 Hf at 3.22 Å"}, "lowest_mixture_of_other_formulas": [{"formula": "HfIrSn", "space_group": "F-43m", "share_of_atoms": 0.75, "formation_energy_eV_per_atom": -0.794, "structure_is_from": "OQMD"}, {"formula": "Cu", "share_of_atoms": 0.25}], "energy_above_that_mixture_meV_per_atom": 103}, "notes_on_the_results": {"notes": ["With a gap as narrow as this crystal's, r²SCAN can put the wrong valley lowest, as it does in Ge.", "In a separate calculation of its elastic constants at 0 K, a strain lowered the structure's energy, so it came out mechanically unstable. These values are for it undistorted.", "No moments survive from a start with parallel spins.", "The band gap is indirect, from a point near k = (0.38, 0.38, 0) to X. The least direct gap lies at L. Here k is in the reciprocal axes of the conventional cell."]}, "run_times": {"relaxation_and_ground_state": ["The learned potential PET-MAD, first guess at the structure, which DFT may not use (4 atoms): 13 s on 4 vCPUs (AMD EPYC).", "r²SCAN single point, 5 runs (4 atoms): from 5 s (5×5×5 k-mesh, spin-polarised) to 6 s (6×6×6 k-mesh, spin-polarised, light settings) on 4 vCPUs (AMD EPYC), summing to 27 s.", "r²SCAN relaxation (4 atoms, 7×7×7 k-mesh, 4 steps): 8 s on 4 vCPUs (AMD EPYC).", "r²SCAN single point with band energies, 2 runs (4 atoms, 7×7×7 k-mesh): 5 s (bands at 14 k-points) and 8 s (bands at 73 k-points) on 4 vCPUs (AMD EPYC).", "r²SCAN+SOC single point with band energies (4 atoms, 6×6×6 k-mesh, bands at 9 k-points): 10 s on 4 vCPUs (AMD EPYC).", "Together these used 4.7 vCPU-minutes."]}}